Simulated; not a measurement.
{"formula": "Cs2SiB4O9", "space_group": "C2", "property": "spin–orbit splittings at the band edges", "method": {"name": "r²SCAN with spin–orbit coupling", "program": "dft", "known_error": "In our tests on 11 semiconductors with no atom heavier than tellurium, r²SCAN's split-off energies were typically 5% under the measured ones (in Carrier and Wei, arXiv:cond-mat/0403409), while its gaps are usually too narrow, and its spin splittings have had only one test against measurement (Sakano et al., arXiv:1205.3005)."}, "notes": ["The bands, and so the gap, were made self-consistent with spin–orbit coupling, with no atom moved.", "The remaining notes are on the crystal's structure and ground state.", "The gap in r²SCAN is typically 20 to 30% too narrow, by our tests."], "values": {"r²SCAN_gap_without_the_coupling_eV": 5.36, "r²SCAN_gap_with_the_coupling_eV": 5.36, "valence_top_at": "Γ", "conduction_bottom_at": "Γ", "valence_spin_splitting_meV": 0, "valence_spin_splitting_coefficient_α_eV_Å": "under 0.05", "conduction_spin_splitting_meV": 0, "conduction_spin_splitting_coefficient_α_eV_Å": "under 0.05"}, "structure": {"cell": {"a": 9.393, "b": 10.05, "c": 6.716, "beta": 134.14}, "sites": [["Cs", "2a", 0, 0, 0], ["Cs", "2b", 0, 0.2778, 0.5], ["Si", "2a", 0, 0.5154, 0], ["B", "4c", 0.0578, 0.6749, 0.3885], ["B", "4c", 0.2242, 0.816, 0.798], ["O", "2b", 0, 0.5938, 0.5], ["O", "4c", 0.1099, 0.7641, 0.835], ["O", "4c", 0.1255, 0.599, 0.2838], ["O", "4c", 0.1574, 0.422, 0.0311], ["O", "4c", 0.2261, 0.7672, 0.611]], "relaxed_in": "r²SCAN", "starting_structure": "a calculated one from the Materials Project"}, "ground_state": {"method": "r²SCAN", "program": "dft", "energy_above_hull_meV_per_atom": 0, "magnetic_order": "none"}, "notes_on_the_results": {"notes": ["Without the coupling, neither edge is a threefold level that lies clear of the other bands, so no split-off energy is given.", "Spins at the valence edge: the band's two branches lie within 1 meV of each other. Near Γ they have no splitting that is linear in k, or one with a coefficient under 0.05 eV Å. The fit gives about 0.010, which is too small to be resolved here.", "Spins at the conduction edge: the band's two branches lie within 1 meV of each other. Near Γ they have no splitting that is linear in k, or one with a coefficient under 0.05 eV Å. The fit gives about 0.014, which is too small to be resolved here."]}, "run_times": {"this_property": ["r²SCAN+SOC single point with band energies (16 atoms, 48 k-points, with a search for the band edges over many further k-points): 26 s on 16 vCPUs (AMD EPYC)."]}}